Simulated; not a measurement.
{"formula": "Y3Zn3Al", "space_group": "C2/m", "property": "relaxed structure and formation energy", "method": {"name": "r²SCAN", "program": "dft", "known_error": "On alloys and other crystals with few anions or none in our tests, it missed measured formation enthalpies by 0.05 eV per atom and volumes by 1.5% on average. Its competing phases and elements may have used any of our builds. Put on one zero, their energies agreed within 0.13 meV per atom in nine of ten, but about one magnetic run in fifty ended in another state."}, "notes": ["A learned potential took the relaxation's first steps, and DFT finished it. No distortion of lower symmetry was looked for, except any that an order of spins or orbitals brings, so the crystal may be unstable against one.", "The hull is built from a list of measured and predicted phases of these elements, in the same method. Most of those were relaxed by a learned potential and then loosely by DFT, which in a few left the potential's cell as it was.", "In our tests the cohesive energies of 22 transition metals missed by 0.4 eV per atom on average, and a compound carries its elements' errors in proportion.", "The states at the Fermi level are averaged over about 0.1 eV.", "A label such as Y1 counts that element's sites, in the structure's order.", "The formation energy is relative to hcp Y (ferromagnetic in r²SCAN, unlike the real metal; the moments lower that metal by about 40 meV per Y atom), hcp Zn and fcc Al.", "Our list of phases has no other structure of this formula, so none was compared."], "values": {"formation_energy_eV_per_atom": -0.406, "energy_above_hull_meV_per_atom": 37, "cohesive_energy_eV_per_atom": 3.32, "band_gap_eV": 0.0, "states_at_fermi_level_per_eV_per_atom": 0.84, "unenhanced_sommerfeld_coefficient_mJ_per_K2_per_mol_of_atoms": 1.97, "density_g_per_cm3": 5.2, "volume_Å3_per_atom": 22.33, "magnetic_order": "none", "dimensions_of_bonding": 3, "is_polar": false, "nearest_neighbours_Å": {"Zn–Al": 2.53, "Zn–Zn": 2.57, "Y–Zn": 3.03}, "neighbours": {"Y1": "7 Zn at 3.04 to 3.37 Å, 4 Al (2 at 3.09, 1 at 3.13 and 1 at 3.24 Å) and 4 Y (1 at 3.65, 1 at 3.73 and 2 at 3.80 Å)", "Y2": "7 Zn at 3.03 to 3.15 Å and 6 Y (3 at 3.69, 1 at 3.73 and 2 at 3.82 Å)", "Y3": "6 Zn at 3.07 to 3.16 Å, 2 Al at 3.27 Å and 6 Y (3 at 3.69, 1 at 3.73 and 2 at 3.80 Å)", "Zn1": "3 Al (2 at 2.53 and 1 at 2.78 Å), 1 Zn at 2.61 Å and 6 Y at 3.04 to 3.37 Å", "Zn2": "2 Zn at 2.57 and 2.60 Å (109° apart) and 7 Y at 3.03 to 3.15 Å", "Zn3": "1 Zn at 2.60 Å, 1 Al at 2.61 Å (Zn–Zn–Al 114°) and 7 Y (3 at 3.07 and 4 at 3.13 Å)", "Al": "4 Zn (2 at 2.53, 1 at 2.61 and 1 at 2.78 Å) and 6 Y at 3.09 to 3.27 Å"}, "shortest_distances_of_other_pairs_Å": {"Al–Al": 3.67}, "lowest_mixture_of_other_formulas": [{"formula": "YZn", "space_group": "Pm-3m", "share_of_atoms": 0.571, "formation_energy_eV_per_atom": -0.386}, {"formula": "YZnAl", "space_group": "Pnma", "share_of_atoms": 0.429, "formation_energy_eV_per_atom": -0.52, "structure_is_by_analogy": true}], "energy_above_that_mixture_meV_per_atom": 37}, "structure": {"cell": {"a": 10.649, "b": 4.318, "c": 14.414, "beta": 109.42}, "sites": [["Y", "4i", 0.0355, 0, 0.3844], ["Y", "4i", 0.1068, 0, 0.9206], ["Y", "4i", 0.2506, 0, 0.2264], ["Zn", "4i", 0.371, 0, 0.4588], ["Zn", "4i", 0.3934, 0, 0.9248], ["Zn", "4i", 0.4578, 0, 0.7656], ["Al", "4i", 0.2526, 0, 0.6037]], "relaxed_in": "r²SCAN", "before_relaxation": {"source": "a calculated one from the Alexandria database", "space_group": "C2/m", "cell": {"a": 10.732, "b": 4.313, "c": 14.517, "beta": 109.34}, "sites": [["Y", "4i", 0.0327, 0, 0.3836], ["Y", "4i", 0.1082, 0, 0.9205], ["Y", "4i", 0.2495, 0, 0.2271], ["Zn", "4i", 0.3708, 0, 0.4593], ["Zn", "4i", 0.3923, 0, 0.9249], ["Zn", "4i", 0.4607, 0, 0.766], ["Al", "4i", 0.2541, 0, 0.6041]]}}, "notes_on_the_results": {"notes": ["No lower state came from starting with parallel or opposed spins."]}, "run_times": {"relaxation_and_ground_state": ["The learned potential PET-MAD, first guess at the structure, which DFT may not use (14 atoms): 17 s on 4 vCPUs (AMD EPYC).", "r²SCAN single point, 3 runs (14 atoms): from 13 s (120 k-points, light settings) to 41 s (36 k-points, spin-polarised) on 4 vCPUs (AMD EPYC), summing to 68 s.", "r²SCAN single point, 15 runs: from 12 s (14 atoms, 288 k-points) to 81 s (28 atoms, 60 k-points, spin-polarised, light settings) on 16 vCPUs (AMD EPYC), summing to 10 min.", "r²SCAN relaxation (14 atoms, 144 k-points, 7 steps): 20 s on 16 vCPUs (AMD EPYC).", "r²SCAN single point with band energies (14 atoms, 144 k-points, bands at 236 k-points): 15 s on 16 vCPUs (AMD EPYC).", "Together these used 3.0 vCPU-hours."]}}